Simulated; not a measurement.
{"film": "amorphous In–Zn oxide (In:Zn = 2:1)", "defect": "one added H", "method": "Plane-wave PAW DFT in VASP 6.6.1, with the potentials In_d, Ga_d_GW, Zn, O and H, at 450 eV, in a periodic amorphous cell of about 72 metal atoms, made self-consistent at the one k-point (¼, ¼, ¼). Each run begins with a rough one in PBEsol, which in a charged cell gives a BRMIX warning, as it starts from neutral atoms. Every run is a single point at a structure that r²SCAN relaxed in our DFT code, in a cell that a learned potential had quenched. A defect's structure is a minimum from a search about one site. It needn't be the lowest there, nor its charge the stable one. The cell has one defect for about 100 O, and a uniform background cancels any charge. Its O are matched to the perfect film's by the least movement, which also names any vacant site, and a distance from the defect is from the nearest of that site and its H. r²SCAN and LAK are meta-GGAs, and HSE06 is a screened hybrid. A quadrupole coupling, as NMR sees it, is C_Q = eQV_zz/h, where V_zz is the largest principal value in size of the electric field gradient at the nucleus, with the atoms at rest and no spin. η is that tensor's asymmetry, from 0 to 1, and near 1 the sign of C_Q means little. Q is 2.85783 for ²H, −25.58 for ¹⁷O, 772 for ¹¹⁵In, 107 for ⁷¹Ga and 122 for ⁶⁷Zn, in mb (Pyykkö, Mol. Phys. 116, 1328, 2018), the last good to 8%. The cores are frozen, so their polarisation is left out. The atoms described are any H, any hydroxyl's O, the nearest metal to any H on metal and, where electrons are trapped, the nearby metal or pair of metals whose spheres gain most s electrons in r²SCAN. Beside an H, those must also match the metals that hold the electrons in our DFT code. If that leaves no O or no metal, the most changed one is added, which is that within 4 Å whose 1s level the defect moves most, up or down. In, Ga and Zn count as bonded to O within 2.65, 2.35 and 2.5 Å, and to H within 2.45, 2.2 and 2.25, and H to O within 1.3.", "film's_making": "The film is modelled by 8 cubic, periodic and stoichiometric cells of 168 atoms, with no surface and no hydrogen of their own. A learned potential cooled each from a melt, at 30 K/ps from 1,900 to 700 K, at no pressure. Most compositions were cooled more slowly, but those like this one then tend to crystallise. r²SCAN relaxed the cells to zero pressure, though a cube keeps a shear stress of about 1 GPa, and aged them: it put a vacancy (neutral, and +2) or a proton at each O, or a hydride beside each metal atom, relaxed, undid that and relaxed again, and kept any form that was over 0.04 eV lower with no O–O or metal–metal bond. A wider search can still find lower ones. A sputtered or ALD film isn't made so, and its structure may differ.", "known_errors": "Against PySCF's r²SCAN with all electrons in 11 small molecules, the gradients at In, Ga and Zn were on average 10 to 12% too small with the usual potentials, and 2 to 4% with semicore ones, which free the next s and p shells. With either they were about 4% too small at O, and 3% too large at H. In four cells of amorphous InGaZnO₄, semicore potentials raised In's by 10%, Ga's by 9% and Zn's by 4%. No value here is corrected for that. In five defects' cells with the usual potentials, a cutoff of 600 eV or four k-points moved an element's in r²SCAN by under 1% on average. No larger cell was tried, and no second code has repeated a film.", "lab_check": "Against seven measured couplings of Zn, Ga and O in crystalline oxides and hydroxides, r²SCAN's median miss was 20%, which misses our bar of 15%, LAK's 20% and HSE06's 18%. r²SCAN's were 20 to 26% too small at three Ga, 43% at the one Zn, and up to 17% too large at three O. With semicore potentials, which we tried afterwards, its median miss was 18%. We found none at In or H, or in a film.", "series": "Quadrupole couplings: added H atoms in amorphous In–Zn oxide (In:Zn = 2:1)", "cell": {"name": "cell 6, site 158", "atoms_with_no_defect": "In48 Zn24 O96", "side_Å": 13.01, "film's_density_g/cm³": 6.48}, "charge": "−1", "hydrogen_is": "H on metal", "atoms_within_4_Å_of_the_defect_or_described_below,_by_their_numbers_in_this_cell,_xyz_in_Å": "H 168: 0.00 0.00 0.00; Zn 51: -0.27 -0.76 -1.46; In 14: 1.52 0.18 1.05; O 143: -1.47 -1.99 -0.32; O 137: 1.40 2.27 0.09; O 152: 0.13 1.22 2.40; In 3: -0.87 2.39 0.97; O 147: 1.16 0.51 -2.41; O 158: -1.34 2.35 -1.06; O 110: 1.14 -1.42 2.32; O 97: 2.63 -1.32 -0.35; O 139: -2.77 1.11 0.89; In 11: 0.55 2.43 -1.88; O 131: -1.88 -0.23 -2.53; In 40: -0.38 -2.77 1.53; Zn 59: 2.92 0.19 -1.52; In 45: -2.94 -1.17 1.00; O 117: -1.66 -1.27 2.67; O 113: 0.54 -2.13 -2.61; In 1: -3.07 1.03 -1.34; Zn 66: -0.30 -0.34 3.56; Zn 69: 1.77 -2.97 -1.31; O 138: 3.44 0.87 1.45", "about_this_form": ["This form came from a search for H on metal, which usually isn't the lowest at this charge: in r²SCAN a hydroxyl beside a metal–metal bond is often lower."], "nuclei": [{"nucleus": "²H of atom 168", "is": "an H on metal", "neighbours_(and_how_many_O_each_metal_has)": "Zn at 1.67 Å (4 O), In at 1.86 Å (5 O); nearest O at 2.49 and 2.67 Å", "C_Q_MHz": {"r²SCAN": 0.065, "LAK": 0.067, "HSE06": 0.068}, "η": {"r²SCAN": 0.29, "LAK": 0.29, "HSE06": 0.3}}, {"nucleus": "¹⁷O of atom 143", "is": "the most changed O within 4 Å", "neighbours_(and_how_many_O_each_metal_has)": "Zn at 2.06 Å (4 O), In at 2.14 Å (6 O), In at 2.28 Å (6 O), In at 2.28 Å (6 O)", "from_the_defect_Å": 2.49, "in_the_perfect_film": "Zn at 1.91 Å (4 O), In at 2.27 Å (6 O), In at 2.28 Å (6 O), In at 2.33 Å (6 O)", "moved_from_there_Å": 1.56, "in_the_perfect_film_in_r²SCAN": {"C_Q_MHz": 2.9, "η": 0.7}, "C_Q_MHz": {"r²SCAN": 3.07, "LAK": 2.9, "HSE06": 3.36}, "η": {"r²SCAN": 0.56, "LAK": 0.6, "HSE06": 0.56}}, {"nucleus": "⁶⁷Zn of atom 51", "is": "the nearest metal to an H on metal", "neighbours": "O at 1.96, 2.00, 2.06 and 2.14 Å; H at 1.67 Å; nearest metal In at 3.00 Å", "from_the_defect_Å": 1.67, "in_the_perfect_film": "O at 1.91, 1.93, 1.97 and 2.03 Å; nearest metal Zn at 3.08 Å", "moved_from_there_Å": 0.13, "in_the_perfect_film_in_r²SCAN": {"C_Q_MHz": -17.1, "η": 0.99}, "C_Q_MHz": {"r²SCAN": -9.1, "LAK": 9.7, "HSE06": 9.8}, "η": {"r²SCAN": 1.0, "LAK": 0.99, "HSE06": 0.96}}], "other_atoms_within_4_Å": {"columns": "the atom (and its neighbours), its distance from the defect in Å, C_Q in MHz in the perfect film in r²SCAN, the same here in r²SCAN, LAK and HSE06, and η here in r²SCAN", "rows": ["In 14 (5 O and 1 H, was 6 O) 1.86 -169 177 178 186 0.72", "O 137 (In4) 2.67 2.45 -2.53 -2.35 -2.73 0.52", "O 152 (In3Zn) 2.70 3.59 3.68 3.42 3.92 0.62", "In 3 (6 O) 2.72 -308 -328 -325 -347 0.16", "O 147 (In2Zn2) 2.72 -2.26 -2.79 -2.58 -3.07 0.43", "O 158 (In3) 2.91 4.90 4.24 3.85 4.52 0.59", "O 110 (In2Zn2) 2.95 2.56 3.14 2.96 3.32 0.31", "O 97 (InZn3) 2.97 -2.80 -2.59 -2.51 -2.68 0.93", "O 139 (In4, was In3Zn) 3.12 -2.86 -2.66 -2.53 -2.81 0.68", "In 11 (5 O) 3.12 133 54 52 56 0.25", "O 131 (In2Zn2) 3.16 -2.40 2.06 1.94 2.22 0.98", "In 40 (6 O) 3.19 187 190 188 201 0.67", "Zn 59 (4 O) 3.30 -21.6 -20.3 -20.6 -21.3 0.99", "In 45 (6 O) 3.32 -174 250 247 264 0.71", "O 117 (In3Zn) 3.39 1.68 2.06 -1.92 2.17 1.00", "O 113 (InZn3) 3.41 1.22 1.93 1.89 1.95 0.85", "In 1 (6 O, was 5 O) 3.51 -219 -198 -197 -208 0.40", "Zn 66 (5 O) 3.59 13.4 12.1 12.4 12.4 0.50", "Zn 69 (4 O) 3.70 -12.7 -11.4 -11.6 -11.6 0.77", "O 138 (In3) 3.84 4.86 5.07 4.65 5.37 0.40"]}, "run_times": ["r²SCAN ground state, with core levels and field gradients, in VASP, 2 runs (168 to 169 atoms): 589 to 818 s each on 16 vCPUs (Intel Xeon).", "LAK ground state, with core levels and field gradients, in VASP (169 atoms): 456 s on 16 vCPUs (AMD EPYC).", "HSE06 ground state, with core levels and field gradients, in VASP (169 atoms): 3,507 s on 16 vCPUs (AMD EPYC)."]}